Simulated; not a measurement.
{"formula": "CsCeO(AsO4)", "space_group": "C2/c", "property": "refractive index and optical absorption", "method": {"name": "r²SCAN by independent particles, moved to HSE06's gap, without excitons, local fields, phonons or spin–orbit coupling", "program": "dft", "known_error": "In our tests on 54 crystals with direct gaps over 1.2 eV, it missed the refractive index measured below the gap by 3% on average, while Abbe numbers were about a quarter too high, and absorption near the edge was often only half the measured."}, "notes": ["Local fields, which are strong in a molecule or a molecular ion, would lower the index most along its bonds, and can halve the birefringence. r²SCAN misplaces the f levels of Ce, so the transitions from or to them are unreliable.", "The onsets share the error of HSE06's gap. In our three tests on gaps that end in an empty f level, HSE06 without spin–orbit coupling lay 0 to 1.1 eV above the measured optical gap.", "Coordinates of k are in the reciprocal axes of the conventional cell.", "The remaining notes are on the crystal's structure and ground state.", "The gap in r²SCAN is typically 20 to 30% too narrow, by our tests."], "caution": "Some of these results are doubtful; see the notes after them.", "structure": {"cell": {"a": 7.643, "b": 10.312, "c": 8.081, "beta": 115.36}, "sites": [["Cs", "4e", 0, 0.3372, 0.25], ["Ce", "4a", 0, 0, 0], ["As", "4e", 0, 0.6933, 0.25], ["O", "4e", 0, 0.0539, 0.25], ["O", "8f", 0.0746, 0.2103, 0.6216], ["O", "8f", 0.1851, 0.4036, 0.8862]], "relaxed_in": "r²SCAN", "starting_structure": "a calculated one from the Alexandria database"}, "values": {"refractive_index_at_long_wavelengths": 1.84, "electronic_permittivity": 3.37, "refractive_index_at_589_nm": 1.88, "refractive_index_at_589_nm_by_polarisation": {"nearly perpendicular to the bc plane": 1.8, "along b": 1.86, "at 4° from c": 1.98}, "birefringence_at_long_wavelengths": 0.17, "birefringence_at_589_nm": 0.185, "abbe_number": 25, "onset_of_direct_absorption_at_1_per_μm_eV": 4.08, "onset_above_band_gap_eV": 0.25, "onset_of_direct_absorption_at_10_per_μm_eV": 4.24, "direct_absorption_at_589_nm_per_μm": 0, "efficiency_of_an_ideal_solar_cell_0.5_μm_thick_by_direct_absorption_percent": 0.0}, "ground_state": {"method": "r²SCAN", "program": "dft", "energy_above_hull_meV_per_atom": 54, "magnetic_order": "none"}, "notes_on_the_results": {"notes": ["Every transition is moved up by 1.64 eV, which makes the least direct gap 3.83 eV, as in HSE06. That is also its band gap, to within 0.02 eV.", "The transition across r²SCAN's least direct gap, at the zone-boundary point k = (0.5, 0.5, 0), is forbidden or nearly so: its Kane energy 2|p|²/m is under 0.01 eV. No transition at that point up to 3.0 eV higher has a mean Kane energy of 1 eV.", "The polarisations' onsets lie close together: their spread, from where one reaches 1 per μm to where all do, is 0.04 eV.", "Up to 11 eV, the mean ε₂, smoothed by 0.1 eV, has peaks of 2.0 at 4.6 eV, 2.2 at 5.7 eV, 2.2 at 6.4 eV and 3.2 at 9.0 eV.", "Spin–orbit coupling, which is left out, narrows the least direct gap by 0.11 eV, and may move the onsets by as much."]}, "run_times": {"this_property": ["HSE06 single point with band energies (16 atoms, 45 k-points, bands at 7 k-points): 2.0 min on 16 vCPUs (Intel Xeon).", "r²SCAN single point with independent-particle optics (16 atoms, 63 k-points, 148 bands, k·p interpolation between the k-points): 81 s on 4 vCPUs (Intel Xeon).", "r²SCAN single point with independent-particle optics (16 atoms, 63 k-points, 1 k-point for the optics, 49 empty bands): 34 s on 4 vCPUs (Intel Xeon).", "Together these used 40 vCPU-minutes."]}}